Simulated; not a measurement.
{"formula": "PbMoO4", "space_group": "I4_1/a", "property": "the optical frequencies, with the atoms that move in each", "method": {"name": "lattice dynamics at Γ, starting from the crystal as relaxed in optB86b-vdW", "program": "VASP 6.6.1", "run_in": "optB86b-vdW", "as_run": ["VASP calculated the vibrations at Γ from displacements in optB86b-vdW, for the relaxed crystal."], "in_general": "The harmonic frequencies at the zone centre of the primitive cell are calculated in the ground state's own method and magnetic order, for a metal or an insulator. They leave out the longitudinal shift, anharmonicity and the rest of the zone, so they can't show that a crystal is stable. Against 15 or more crystals' measurements, r²SCAN's and HSE06's highest frequency was typically 2 or 3% off, more if soft. Our DFT code gives the force constants, or VASP the forces on displaced atoms, from which our own scripts take them. The scripts impose the crystal's symmetry and the acoustic sum rule, and find the modes."}, "notes": ["VASP calculated the vibrations at Γ from displacements in optB86b-vdW, for the relaxed crystal."], "structure": {"origin_choice": 2, "cell": {"a": 5.455, "c": 12.103}, "sites": [["Pb", "4a", 0, 0.25, 0.125], ["Mo", "4b", 0, 0.25, 0.625], ["O", "16f", 0.1397, 0.0156, 0.7065]], "relaxed_in": "optB86b-vdW", "starting_structure": "a measured one from the Crystallography Open Database"}, "values": {"lowest_optical_vibration_at_Γ_in_cm⁻¹": 64, "highest_vibration_at_Γ_without_the_longitudinal_shift_in_cm⁻¹": 857}, "notes_on_the_results": {"notes": ["Optical vibrations at Γ in cm⁻¹, each with the element that has the largest share of its kinetic energy: 64 (×2, 98% Pb), 73 (77% Pb), 75 (43% Pb), 79 (54% Mo), 91 (×2, 40% Pb), 105 (×2, 97% O), 110 (×2, 50% Mo), 174 (100% O), 197 (×2, 82% O), 208 (100% O), 247 (85% O), 290 (×2, 82% O), 309 (100% O), 309 (100% O), 342 (96% O), 348 (×2, 92% O), 362 (96% O), 379 (100% O), 745 (×2, 77% O), 750 (81% O), 751 (×2, 77% O), 767 (75% O), 857 (100% O), 857 (100% O). In a polar crystal these are the transverse frequencies.", "Each element's frequency in cm⁻¹, if one of its atoms moved in every primitive cell, all in step, with the other atoms held, as a root mean square over sites and directions: Pb 69, Mo 382 and O 468. The root mean square of all the frequencies at Γ, with the three acoustic ones as zero, is 413 cm⁻¹."]}, "run_times": {"this_calculation": ["VASP, optB86b-vdW forces in one displaced cell for Γ phonons, 10 runs (12 atoms, 75 k-points): 1.9 to 4.6 min each on 16 vCPUs, summing to 38 min."]}}